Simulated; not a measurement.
{"formula": "SrCa2RhO6", "space_group": "P2_1/c", "property": "refractive index and optical absorption", "method": {"name": "r²SCAN by independent particles, moved to HSE06's gap, without excitons, local fields, phonons or spin–orbit coupling", "program": "dft", "known_error": "We have no test on magnets, and in our tests on 54 other crystals with direct gaps over 1.2 eV, it missed the refractive index measured below the gap by 3% on average."}, "notes": ["The onsets share the error of HSE06's gap. In our one test on a magnet of a 4d or 5d metal HSE06's gap was about 2 eV wider than the measured one, and in 44 magnetic insulators of 3d metals it missed by 0.7 eV on average.", "The remaining notes are on the crystal's structure and ground state.", "r²SCAN can choose the wrong magnetic order, or give one to a crystal that really has none."], "caution": "Some of these results are doubtful; see the notes after them.", "values": {"refractive_index_at_long_wavelengths": 2.65, "electronic_permittivity": 7.0, "refractive_index_at_589_nm": 3.38, "refractive_index_at_589_nm_by_polarisation": {"along b": 3.12, "at 3° from a": 3.49, "nearly perpendicular to the ab plane": 3.53}, "birefringence_at_long_wavelengths": 0.122, "birefringence_at_589_nm": 0.405, "abbe_number": null, "onset_of_direct_absorption_at_1_per_μm_eV": 1.65, "onset_above_band_gap_eV": 0.12, "onset_of_direct_absorption_at_10_per_μm_eV": 1.84, "direct_absorption_at_589_nm_per_μm": 41, "efficiency_of_an_ideal_solar_cell_0.5_μm_thick_by_direct_absorption_percent": 27.6}, "structure": {"cell": {"a": 5.547, "b": 6.015, "c": 9.762, "beta": 123.75}, "sites": [["Sr", "2a", 0, 0, 0], ["Ca", "4e", 0.2172, 0.0513, 0.7293], ["Rh", "2d", 0.5, 0, 0.5], ["O", "4e", 0.1741, 0.1616, 0.4634], ["O", "4e", 0.2505, 0.7394, 0.4045], ["O", "4e", 0.4099, 0.0889, 0.285]], "relaxed_in": "r²SCAN", "starting_structure": "a calculated one from the Alexandria database"}, "ground_state": {"method": "r²SCAN", "program": "dft", "energy_above_hull_meV_per_atom": 89, "magnetic_order": "antiferromagnetic"}, "notes_on_the_results": {"notes": ["Every transition is moved up by 0.84 eV, which makes the least direct gap 1.55 eV, as in HSE06. That is also its band gap, to within 0.02 eV.", "The transition across r²SCAN's least direct gap is forbidden or nearly so: its Kane energy 2|p|²/m is under 0.01 eV. No transition at that point up to 3.0 eV higher has a mean Kane energy of 1 eV.", "The polarisations' onsets lie close together: their spread, from where one reaches 1 per μm to where all do, is 0.03 eV.", "Up to 9 eV, the mean ε₂, smoothed by 0.1 eV, has peaks of 11 at 2.1 eV, 1.9 at 4.3 eV, 5.1 at 5.9 eV and 5.5 at 7.2 eV.", "Light of 589 nm lies above the direct gap, so the index there is the real part of a complex one, which we haven't tested and which can change fast with the wavelength. The mean index doesn't rise from 656 nm to 486, where it is 3.86 and 2.59, so it has no Abbe number.", "Sunlight (AM1.5G) offers 27.9 mA/cm² above the band gap of 1.53 eV, of which a film 500 nm thick on a mirror, with no reflection at its front, absorbs 24.4. With only the radiative loss of a perfect absorber with that gap, a film's efficiency would be 27.6%. That is as uncertain as the absorption near the edge.", "The shift exceeds the gap that it corrects, so the strength of the absorption near the edge is uncertain. Where that absorption is strong, the index is uncertain too, even at long wavelengths. In a magnet one shift for all transitions is crude, and those within an ion's own shell, which colour many such crystals, are missing.", "The remaining notes are on the crystal's structure and ground state.", "Without a U, the gap in r²SCAN of a compound with moments on an open d shell can be several times too narrow.", "The ground state leaves out spin–orbit coupling, which is strong on Rh, and can change or remove the moments, and with them the order and any gap."]}, "run_times": {"this_property": ["HSE06 single point with band energies (40 atoms, 18 k-points, bands at 7 k-points, spin-polarised): 79 s on 32 vCPUs (AMD EPYC).", "r²SCAN single point with independent-particle optics (40 atoms, 72 k-points, 363 bands, k·p interpolation between the k-points, spin-polarised): 3.0 min on 16 vCPUs (AMD EPYC).", "r²SCAN single point with independent-particle optics (40 atoms, 72 k-points, 1 k-point for the optics, 131 empty bands, spin-polarised): 2.9 min on 16 vCPUs (AMD EPYC).", "Together these used 2.3 vCPU-hours."]}}